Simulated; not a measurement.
{"series": "The ions of MoF₂₋ₙClₙ, in the gas", "what_changes": "the number of F ligands that Cl replaces, n", "about": "These values are gathered from the members' own records, and the series may have further members that aren't given here. A pair of members is compared in the methods that have both. The methods disagree on it if two put it in opposite orders, each by more than any stated margin, and it's otherwise too close to tell if one is within that margin. Signs are counted likewise. A percentage is null where the mean size is within the margin. Agreement between methods doesn't show that they're right.", "quantities": [{"quantity": "the vertical ionisation energy, in eV", "methods_and_checks": ["Single points in PySCF, in a triple-zeta basis with diffuse functions (quadruple zeta for CCSD(T)), on ωB97X-D3(BJ) structures, with a shared spin–orbit shift and, unless the value is vertical, zero-point energy. A member may never have been made. The check that follows covers only the members that are marked as within it. On 24 measured vertical ionisation energies of transition metals' compounds (d⁰ and d¹⁰ halides and oxides, metallocenes and two carbonyls), ωB97M-V is off by a mean of 0.22 eV (2.3%), which passes the limit of 5% that was set beforehand, as do its trends."], "members": [{"member": "MoF2", "ωB97M-V": 8.83, "PBE0-D3(BJ)": 8.97, "r²SCAN-D4": 9.04, "B2GP-PLYP-D3(BJ)": 8.9, "CCSD(T)": 8.99}, {"member": "MoFCl", "note": "In r²SCAN-D4, MoFCl⁺ at the neutral's structure slid away from the electronic state that it started in.", "ωB97M-V": 8.89, "PBE0-D3(BJ)": 8.97, "r²SCAN-D4": 8.83, "B2GP-PLYP-D3(BJ)": 8.93, "CCSD(T)": 9.02}, {"member": "MoCl2", "ωB97M-V": 8.88, "PBE0-D3(BJ)": 8.83, "r²SCAN-D4": 8.67, "B2GP-PLYP-D3(BJ)": 8.73, "CCSD(T)": 8.78}], "agreement": {"margin": 0.05, "all methods": {"on_each_member's_sign": {"agree": 3, "disagree": 0}, "on_each_pair's_order": {"agree": 0, "disagree": 1, "too_close_to_tell": 2}}, "PBE0-D3(BJ) against ωB97M-V": {"on_each_member's_sign": {"agree": 3, "disagree": 0}, "on_each_pair's_order": {"agree": 0, "disagree": 0, "too_close_to_tell": 3}, "mean_difference": 0.0567, "mean_absolute_difference_as_percent_of_the_mean_size": 1.0, "mean_absolute_difference_in_changes_between_members_as_percent_of_their_mean_size": null}, "r²SCAN-D4 against ωB97M-V": {"on_each_member's_sign": {"agree": 3, "disagree": 0}, "on_each_pair's_order": {"agree": 0, "disagree": 1, "too_close_to_tell": 2}, "mean_difference": -0.02, "mean_absolute_difference_as_percent_of_the_mean_size": 1.8, "mean_absolute_difference_in_changes_between_members_as_percent_of_their_mean_size": null}, "B2GP-PLYP-D3(BJ) against ωB97M-V": {"on_each_member's_sign": {"agree": 3, "disagree": 0}, "on_each_pair's_order": {"agree": 0, "disagree": 0, "too_close_to_tell": 3}, "mean_difference": -0.0133, "mean_absolute_difference_as_percent_of_the_mean_size": 1.0, "mean_absolute_difference_in_changes_between_members_as_percent_of_their_mean_size": null}, "CCSD(T) against ωB97M-V": {"on_each_member's_sign": {"agree": 3, "disagree": 0}, "on_each_pair's_order": {"agree": 0, "disagree": 0, "too_close_to_tell": 3}, "mean_difference": 0.0633, "mean_absolute_difference_as_percent_of_the_mean_size": 1.5, "mean_absolute_difference_in_changes_between_members_as_percent_of_their_mean_size": null}}}, {"quantity": "the adiabatic ionisation energy, in eV", "methods_and_checks": ["Single points in PySCF, in a triple-zeta basis with diffuse functions (quadruple zeta for CCSD(T)), on ωB97X-D3(BJ) structures, with a shared spin–orbit shift and, unless the value is vertical, zero-point energy. A member may never have been made. Each ion has the lowest form that any start reached. Other isomers weren't searched for, and may lie lower. The check that follows covers only the members that are marked as within it. On 23 measured adiabatic ionisation energies of transition metals' compounds (small oxides, carbonyls, Cp compounds and three monofluorides), ωB97M-V is off by a mean of 0.22 eV (2.9%), which passes the limit of 5% that was set beforehand, as do its trends."], "members": [{"member": "MoF2", "ωB97M-V": 8.67, "PBE0-D3(BJ)": 8.78, "r²SCAN-D4": 8.89, "B2GP-PLYP-D3(BJ)": 8.75, "CCSD(T)": 8.84}, {"member": "MoFCl", "ωB97M-V": 8.75, "PBE0-D3(BJ)": 8.74, "r²SCAN-D4": 8.64, "B2GP-PLYP-D3(BJ)": 8.67, "CCSD(T)": 8.71}, {"member": "MoCl2", "ωB97M-V": 8.69, "PBE0-D3(BJ)": 8.64, "r²SCAN-D4": 8.52, "B2GP-PLYP-D3(BJ)": 8.56, "CCSD(T)": 8.62}], "agreement": {"margin": 0.05, "all methods": {"on_each_member's_sign": {"agree": 3, "disagree": 0}, "on_each_pair's_order": {"agree": 1, "disagree": 1, "too_close_to_tell": 1}}, "PBE0-D3(BJ) against ωB97M-V": {"on_each_member's_sign": {"agree": 3, "disagree": 0}, "on_each_pair's_order": {"agree": 1, "disagree": 0, "too_close_to_tell": 2}, "mean_difference": 0.0167, "mean_absolute_difference_as_percent_of_the_mean_size": 0.7, "mean_absolute_difference_in_changes_between_members_as_percent_of_their_mean_size": 200.0}, "r²SCAN-D4 against ωB97M-V": {"on_each_member's_sign": {"agree": 3, "disagree": 0}, "on_each_pair's_order": {"agree": 1, "disagree": 1, "too_close_to_tell": 1}, "mean_difference": -0.02, "mean_absolute_difference_as_percent_of_the_mean_size": 1.9, "mean_absolute_difference_in_changes_between_members_as_percent_of_their_mean_size": 487.5}, "B2GP-PLYP-D3(BJ) against ωB97M-V": {"on_each_member's_sign": {"agree": 3, "disagree": 0}, "on_each_pair's_order": {"agree": 1, "disagree": 1, "too_close_to_tell": 1}, "mean_difference": -0.0433, "mean_absolute_difference_as_percent_of_the_mean_size": 1.1, "mean_absolute_difference_in_changes_between_members_as_percent_of_their_mean_size": 262.5}, "CCSD(T) against ωB97M-V": {"on_each_member's_sign": {"agree": 3, "disagree": 0}, "on_each_pair's_order": {"agree": 1, "disagree": 1, "too_close_to_tell": 1}, "mean_difference": 0.02, "mean_absolute_difference_as_percent_of_the_mean_size": 1.1, "mean_absolute_difference_in_changes_between_members_as_percent_of_their_mean_size": 300.0}}}, {"quantity": "the adiabatic electron affinity, in eV", "methods_and_checks": ["Single points in PySCF, in a triple-zeta basis with diffuse functions (quadruple zeta for CCSD(T)), on ωB97X-D3(BJ) structures, with a shared spin–orbit shift and, unless the value is vertical, zero-point energy. A member may never have been made. Each ion has the lowest form that any start reached. Other isomers weren't searched for, and may lie lower. The check that follows covers only the members that are marked as within it. On 36 measured adiabatic electron affinities of transition metals' compounds (mostly oxides and carbonyls, with only two halides), ωB97M-V is off by a mean of 0.20 eV (9.8%), which passes the limit of 12% that was set beforehand, as do its trends."], "members": [{"member": "MoF2", "note": "The quartet of MoF2⁻ lies too close to its sextet to be sure of its spin.", "ωB97M-V": 1.29, "PBE0-D3(BJ)": 1.39, "r²SCAN-D4": 1.34, "B2GP-PLYP-D3(BJ)": 1.36, "CCSD(T)": 1.43}, {"member": "MoFCl", "ωB97M-V": 1.84, "PBE0-D3(BJ)": 1.91, "r²SCAN-D4": 1.87, "B2GP-PLYP-D3(BJ)": 1.89, "CCSD(T)": 1.97}, {"member": "MoCl2", "ωB97M-V": 2.35, "PBE0-D3(BJ)": 2.38, "r²SCAN-D4": 2.34, "B2GP-PLYP-D3(BJ)": 2.36, "CCSD(T)": 2.45}], "agreement": {"margin": 0.05, "all methods": {"on_each_member's_sign": {"agree": 3, "disagree": 0}, "on_each_pair's_order": {"agree": 3, "disagree": 0}}, "PBE0-D3(BJ) against ωB97M-V": {"on_each_member's_sign": {"agree": 3, "disagree": 0}, "on_each_pair's_order": {"agree": 3, "disagree": 0}, "mean_difference": 0.0667, "mean_absolute_difference_as_percent_of_the_mean_size": 3.6, "mean_absolute_difference_in_changes_between_members_as_percent_of_their_mean_size": 6.6}, "r²SCAN-D4 against ωB97M-V": {"on_each_member's_sign": {"agree": 3, "disagree": 0}, "on_each_pair's_order": {"agree": 3, "disagree": 0}, "mean_difference": 0.0233, "mean_absolute_difference_as_percent_of_the_mean_size": 1.6, "mean_absolute_difference_in_changes_between_members_as_percent_of_their_mean_size": 5.7}, "B2GP-PLYP-D3(BJ) against ωB97M-V": {"on_each_member's_sign": {"agree": 3, "disagree": 0}, "on_each_pair's_order": {"agree": 3, "disagree": 0}, "mean_difference": 0.0433, "mean_absolute_difference_as_percent_of_the_mean_size": 2.4, "mean_absolute_difference_in_changes_between_members_as_percent_of_their_mean_size": 5.7}, "CCSD(T) against ωB97M-V": {"on_each_member's_sign": {"agree": 3, "disagree": 0}, "on_each_pair's_order": {"agree": 3, "disagree": 0}, "mean_difference": 0.123, "mean_absolute_difference_as_percent_of_the_mean_size": 6.8, "mean_absolute_difference_in_changes_between_members_as_percent_of_their_mean_size": 3.8}}}, {"quantity": "the peak of the total cross section for ionisation by electrons, in Å²", "methods_and_checks": ["The binary-encounter-Bethe (BEB) model, on PySCF's Hartree–Fock orbitals with its threshold moved to DFT's ionisation energy, or on G₀W₀'s levels from ωB97X-D3(BJ). Both have core potentials beyond Ne. On 1 measured peak cross section of a transition metal's compound, BEB on Hartree–Fock's levels is off by 0.30 Å² (2.0%), but that is too few to judge."], "members": [{"member": "MoF2", "BEB on Hartree–Fock's levels": 6.38, "BEB on G₀W₀'s levels": 7.78}, {"member": "MoFCl", "BEB on Hartree–Fock's levels": 8.64, "BEB on G₀W₀'s levels": 10.1}, {"member": "MoCl2", "BEB on Hartree–Fock's levels": 11.1, "BEB on G₀W₀'s levels": 12.7}], "agreement": {"BEB on G₀W₀'s levels against BEB on Hartree–Fock's levels": {"on_each_member's_sign": {"agree": 3, "disagree": 0}, "on_each_pair's_order": {"agree": 3, "disagree": 0}, "mean_difference": 1.49, "mean_absolute_difference_as_percent_of_the_mean_size": 17.1, "mean_absolute_difference_in_changes_between_members_as_percent_of_their_mean_size": 4.2}}}, {"quantity": "the mean static electronic polarisability, in Å³", "methods_and_checks": ["ωB97M-V without its VV10 term, in PySCF, with all electrons in x2c-TZVPPall and diffuse functions. The polarisability is the electronic part alone, from the dipole in small static fields. The check that follows covers only the members that are marked as within it. On 16 measured polarisabilities (of hydrides, halides, three metallocenes and OsO4), ωB97M-V is off by a mean of 0.31 Å³ (3.6%), which passes the limit of 6% that was set beforehand, as do its trends."], "members": [{"member": "MoF2", "ωB97M-V": 6.54}, {"member": "MoFCl", "ωB97M-V": 8.49}, {"member": "MoCl2", "ωB97M-V": 10.7}]}]}